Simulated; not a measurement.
{"formula": "SrB2S4", "space_group": "R-3", "property": "dielectric response", "method": {"name": "r²SCAN perturbation theory, at 0 K", "program": "dft", "known_error": "In our tests against measurements, in r²SCAN, electronic permittivities of main-group and closed-shell compounds were typically 4% too high (65 crystals), and static ones under 20 were 4% off (85, mostly measured at room temperature)."}, "notes": ["The indices and the reflectance, at normal incidence, hold well below the gap and above the vibrations, and the polarisability is by Clausius and Mossotti's relation. A single permittivity is a mean over directions, and the single index and the reflectance follow from the mean electronic permittivity. The principal indices are listed lowest first, and the birefringence is their spread.", "Tensors have x along a and y in the plane of a and b, and a Born tensor is that of the atom at its site's listed position, with a row for each direction of the field. An element's sites are numbered in the structure's order.", "The listed frequencies are harmonic, at Γ and transverse, with each degenerate set given once. Stability away from Γ wasn't calculated.", "The remaining notes are on the crystal's structure and ground state.", "A real form can lie above another if it is made at high pressure or temperature. DFT can also misrank two forms, as r²SCAN puts rutile above anatase, and hcp Co above bcc.", "The gap in r²SCAN is typically 20 to 30% too narrow, by our tests."], "structure": {"cell": {"a": 8.687, "c": 21.778}, "sites": [["Sr", "3a", 0, 0, 0], ["Sr", "6c", 0, 0, 0.1937], ["B", "18f", 0.0333, 0.2159, 0.5816], ["S", "18f", 0.0353, 0.2305, 0.4146], ["S", "18f", 0.0437, 0.28, 0.9072]], "relaxed_in": "r²SCAN", "starting_structure": "a measured one from the Crystallography Open Database"}, "values": {"static_permittivity": 8.89, "electronic_permittivity": 4.2, "ionic_permittivity": 4.68, "refractive_index": 2.05, "principal_refractive_indices": [1.768, 2.177, 2.177], "birefringence": 0.409, "reflectance_below_the_gap": 0.118, "electronic_polarisability_Å3_per_formula_unit": 19.5, "static_permittivity_tensor": [[10.5, 0, 0], [0, 10.5, 0], [0, 0, 5.63]], "electronic_permittivity_tensor": [[4.74, 0, 0], [0, 4.74, 0], [0, 0, 3.13]], "born_charges_e": [{"site": "Sr1", "mean": 2.69, "tensor": [[2.58, -0.45, 0], [0.45, 2.58, 0], [0, 0, 2.91]]}, {"site": "Sr2", "mean": 2.68, "tensor": [[2.97, -0.05, 0], [0.05, 2.97, 0], [0, 0, 2.1]]}, {"site": "B", "mean": 1.54, "tensor": [[2.01, -0.18, 0.08], [-0.35, 2.45, -0.15], [0.02, -0.13, 0.15]]}, {"site": "S1", "mean": -1.09, "tensor": [[-1.92, -0.48, 0], [-0.42, -1.12, -0.03], [-0.04, 0, -0.23]]}, {"site": "S2", "mean": -1.79, "tensor": [[-2.67, 0.36, 0.14], [0.29, -1.59, 0.1], [0.03, 0.17, -1.11]]}], "infrared_active_frequencies_cm-1": [61, 74, 79, 87, 108, 136, 137, 167, 220, 261, 290, 328, 394, 425, 439, 484, 827, 863, 922, 946], "permittivity_that_each_adds": [0.17, 0.14, 0.38, 2.78, 0.0, 0.11, 0.05, 0.33, 0.33, 0.02, 0.0, 0.0, 0.01, 0.0, 0.0, 0.0, 0.0, 0.27, 0.0, 0.08], "other_optical_frequencies_cm-1": [62, 67, 71, 79, 90, 115, 144, 170, 220, 262, 290, 329, 400, 423, 440, 484, 828, 871, 928, 948], "highest_polar_longitudinal_frequency_cm-1": 964}, "ground_state": {"method": "r²SCAN", "program": "dft", "energy_above_hull_meV_per_atom": 13, "magnetic_order": "none"}, "notes_on_the_results": {"notes": ["Of the 4.68 that the ions add to the mean permittivity, 2.78 comes from the vibration at 87 cm⁻¹ (kinetic energy 55% Sr and 39% S) and 0.38 from that at 79 cm⁻¹ (52% S and 41% Sr). The lowest vibration that adds 0.1 or more is at 61 cm⁻¹ (74% Sr and 24% S), and adds 0.17. The polar vibrations' mean frequency, weighted by what each adds and taken over inverse squares, is 95 cm⁻¹.", "The lowest optical vibration's kinetic energy is 74% Sr and 24% S, and the highest one's 86% B and 14% S.", "The structure's symmetry forbids piezoelectricity.", "The remaining notes are on the crystal's structure and ground state.", "The crystal lies 13 meV per atom above another structure of this formula, a measured one (COD 4027828) in space group P2_1/c."]}, "run_times": {"this_property": ["r²SCAN DFPT Γ-point phonons, permittivity and Born charges with their ground state (21 atoms, 3×3×3 k-mesh, further k-points of its own for the field's response): 24 s on 16 vCPUs (AMD EPYC)."]}}